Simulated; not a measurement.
{"formula": "LaSc2Zn9", "space_group": "R-3m", "property": "orbital make-up of the electronic states", "method": {"name": "r²SCAN, with Löwdin's projections of the states", "program": "our DFT code", "known_error": "In our tests on 61 crystals, our DFT code and VASP agreed within 0.05 eV on a centre and 1 point on a share nine times in ten, but another choice of orbitals often changes a share by 10 to 60% of itself, and typically moves a centre by 0.1 eV, or by 0.3 for an early metal's d and 0.7 for a metal's p."}, "notes": ["Our DFT code projects the states on free atoms' orbitals, made orthogonal by Löwdin's method, and our own script averages over energy, so counts and shares are approximate.", "A shell's centre is the mean energy of the middle 80% of its filled states, over all its element's atoms, and its marks are the means around their 10% and 90% points. Its count includes its share of the bonds, so a formally empty shell has one too.", "In our tests against measurement (in arXiv:1505.05245 and arXiv:2007.11150), r²SCAN put the d states of Zn and Cd 1.6 to 3.2 eV too high.", "Energies are from the Fermi level, and states are counted down to −12 eV, or −17 for La 5d, Sc 3d and Zn 3d. A shell may have gaps between its marks, so its centre is a mean and needn't be a level. Weight in a distant band can pull a mark far out, and the centre too.", "Densities of states are of both spins, and are converged to about 5%, except beside narrow peaks and in dips. Those at the Fermi level are averaged over about 0.1 eV, so beside a steep edge they take in its tail.", "The rest of the states lies in shells that aren't named, such as most elements' outer s, or in no orbital, as between the atoms. Most metals' empty p shells aren't projected on, so their neighbours' counts and shares take in part of that weight.", "The d shells of La and Sc are wide enough to take in part of the neighbours' states, so their weight in the filled states and at the Fermi level can be too high.", "The f shell of La is empty in the free atom, so its count is mixed in from other states, and its weight in the filled states and at the Fermi level depends much on the projection."], "values": {"filled_shells": {"La 5d": {"electrons_per_atom": 3.2, "centre_eV": -2.32, "lower_mark_eV": -6.8, "upper_mark_eV": -0.4}, "La 4f": {"electrons_per_atom": 0.2, "centre_eV": -1.44, "lower_mark_eV": -5.6, "upper_mark_eV": -0.2}, "Sc 3d": {"electrons_per_atom": 2.1, "centre_eV": -1.42, "lower_mark_eV": -5.2, "upper_mark_eV": -0.1}, "Zn 3d": {"electrons_per_atom": 10.0, "centre_eV": -7.52, "lower_mark_eV": -8.1, "upper_mark_eV": -7.0}}, "states_at_the_fermi_level_per_eV_per_atom": 0.62, "mean_states_per_eV_per_atom_in_ranges_from_the_fermi_level": {"−1.5 to 0 eV": 0.48, "−0.3 to 0 eV": 0.55, "0 to 0.3 eV": 0.68, "0 to 1.5 eV": 0.46}, "shares_at_the_fermi_level_percent": {"Sc 3d": 46, "La 5d": 14, "Zn 3d": 2, "La 4f": 1, "the rest": 36}, "states_at_the_fermi_level_per_eV_per_atom_of_its_element": {"La 5d": 1.05, "La 4f": 0.11, "Sc 3d": 1.73, "Zn 3d": 0.013}}, "structure": {"cell": {"a": 5.319, "c": 25.238}, "sites": [["La", "3a", 0, 0, 0], ["Sc", "6c", 0, 0, 0.145], ["Zn", "3b", 0, 0, 0.5], ["Zn", "6c", 0, 0, 0.3353], ["Zn", "18h", 0.1626, 0.8374, 0.2473]], "relaxed_in": "r²SCAN", "starting_structure": "a calculated one from the Alexandria database"}, "ground_state": {"method": "r²SCAN", "program": "our DFT code", "energy_above_hull_meV_per_atom": 10, "magnetic_order": "none"}, "notes_on_the_results": {"notes": ["Within 1.5 eV of the Fermi level the density of states, per eV and atom and averaged over about 0.1 eV, is highest (0.74) at +0.30 eV. It stays above half of that from −1.48 to +0.68 eV. Within 1.5 eV of the Fermi level it is lowest (0.22) at +1.20 eV."]}, "run_times": {"this_property": ["Our DFT code, r²SCAN single point with density of states (12 atoms, 8×8×8 k-mesh, 15×15×15 k-mesh for the density of states): 37 s on 16 vCPUs (AMD EPYC)."]}}